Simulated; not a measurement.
{"formula": "PuNi5", "space_group": "P6/mmm", "property": "surface energy and work function", "of": {"face": "(1 0 -1 0)", "terminations": ["Ni, with 2 Ni at 0.70 Å beneath it as cut", "PuNi, with Ni at 1.40 Å beneath it as cut"]}, "method": {"name": "r²SCAN on a slab", "program": "dft", "known_error": "In our r²SCAN tests on four faces of Fe and Ni, work functions were 0.25 to 1.0 eV too low, and Fe's mean surface energy matched measurement; other magnets' are untested."}, "notes": ["The slab was started in the crystal's magnetic order, and no other was tried at the face.", "Its f electrons can settle in other orbitals than the crystal's, which isn't checked directly. In our tests that moved a metal's surface energy by about 0.1 J/m², and made an oxide's far too high.", "The surface stress is rough: in our test on one face of a metal, it went from 0.8 to 1.9 N/m with the mesh and the thickness.", "The moments are sizes, for each element's outermost atoms, however deep those lie. Each is within a sphere whose radius is about 0.4 of its atom's shortest bond, so a change in that bond at the face changes the value by that alone.", "The cut breaks 36.8 Pu–Ni (2.80 to 3.12 Å) and 26.3 Ni–Ni (2.41 to 2.80 Å) bonds per nm², for the two new faces together.", "The slab's two sides differ, so its energy and stress are their means, and any pair of numbers is in the order of the terminations.", "The slab is bare and stoichiometric. A learned potential (PET-OMat) chose its cut and starting positions, from which r²SCAN relaxed it, with its middle held. A reconstruction may have been missed, and no other thickness was tried.", "The values leave out spin–orbit coupling.", "The remaining notes are on the crystal's structure and ground state.", "A partly filled 5f shell has several states in r²SCAN, and a calculation can end in one that is up to 0.1 eV per atom above the lowest, with another gap and another ranking of the magnetic orders. In our tests, r²SCAN's volumes for metals with moments on plutonium ran from 6% too small to 10% too large.", "The ground state's moments on plutonium are the spins alone, without the orbital moments that spin–orbit coupling brings. The real moments on plutonium, and their order, may be quite different, and in many such metals they vanish.", "DFT can miss strong correlation in the 5f bands of plutonium, so the real states at the Fermi level may be quite different.", "r²SCAN can give a metal moments that are too large, or that the real one lacks, and can choose the wrong order."], "structure": {"cell": {"a": 4.858, "c": 3.911}, "sites": [["Pu", "1a", 0, 0, 0], ["Ni", "2c", "1/3", "2/3", 0], ["Ni", "3g", 0.5, 0, 0.5]], "relaxed_in": "r²SCAN", "starting_structure": "a measured one from the Crystallography Open Database", "slab": {"atoms": 18, "thickness_A": 12.6, "surface_cell": {"a": 3.91, "b": 4.86, "gamma": 90.0}}}, "values": {"mean_surface_energy_J_per_m2": 2.04, "work_function_eV": [4.85, 3.43], "mean_tensile_surface_stress_averaged_over_directions_N_per_m": 1.1, "outer_atoms_move_out_from_slab_middle_A": [{"Ni": -0.28}, {"Pu": -0.02, "Ni": -0.04}], "moment_within_spheres_of_topmost_atoms_μB": [{"Ni": 0.62, "Pu": 4.38}, {"Ni": 0.53, "Pu": 4.92}], "their_moment_within_spheres_in_the_crystal_μB": [{"Ni": 0.48, "Pu": 4.63}, {"Ni": 0.55, "Pu": 4.63}]}, "ground_state": {"method": "r²SCAN", "program": "dft", "energy_above_hull_meV_per_atom": 0, "magnetic_order": "ferrimagnetic"}, "run_times": {"this_property": ["The learned potential PET-OMat, screening and relaxations of candidate slabs, 3 runs (at most 96 atoms): from 37 s (1 face) to 2.4 min (12 faces) on 16 vCPUs (Intel Xeon), summing to 3.7 min.", "r²SCAN relaxation in a fixed cell, 2 runs (18 atoms, spin-polarised, cell with vacuum): 2.6 min (64 k-points, 4 steps) and 25 min (80 k-points, 5 steps) on 16 vCPUs (Intel Xeon).", "r²SCAN relaxation in a fixed cell, 2 runs (spin-polarised, cell with vacuum, 6 steps): 67 min (24 atoms, 64 k-points) and 4.7 h (48 atoms, 24 k-points) on 32 vCPUs.", "r²SCAN single point, with its SCF unconverged, 2 runs (spin-polarised, cell with vacuum): 16 min (18 atoms, 168 k-points) and 26 min (24 atoms, 144 k-points) on 16 vCPUs.", "r²SCAN single point, with its SCF unconverged, 2 runs (48 atoms, 54 k-points, spin-polarised, cell with vacuum): 36 to 67 min each on 32 vCPUs (AMD EPYC).", "r²SCAN single point, 2 runs (spin-polarised, cell with vacuum): 53 min (24 atoms, 144 k-points) and 69 min (18 atoms, 168 k-points) on 32 vCPUs (Intel Xeon).", "r²SCAN single point, 2 runs (6 atoms, spin-polarised): 2.0 min (2,448 k-points) and 6.4 min (2,688 k-points) on 4 vCPUs (Intel Xeon).", "r²SCAN single point, 2 runs (spin-polarised): 2.5 min (6 atoms, 3,312 k-points) and 5.7 min (18 atoms, 144 k-points, cell with vacuum) on 16 vCPUs.", "r²SCAN relaxation in a fixed cell, with its SCF unconverged, 4 runs (spin-polarised, cell with vacuum): from 33 min (24 atoms, 64 k-points, 4 steps) to 2.0 h (48 atoms, 32 k-points) on 16 vCPUs, summing to 4.8 h.", "r²SCAN relaxation in a fixed cell, out of memory (48 atoms, 32 k-points, spin-polarised, cell with vacuum): 8 s on 32 vCPUs (AMD EPYC).", "r²SCAN single point, out of memory (48 atoms, 54 k-points, spin-polarised, cell with vacuum): 5 s on 32 vCPUs (AMD EPYC).", "Together these used 404 vCPU-hours.", "These runs were for 5 cuts of its faces together."]}}